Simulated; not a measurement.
{"material": "amorphous Zr₅₅Hf₂₁Ti₁₅La₉ oxide", "family": "amorphous high-κ oxides", "design": {"base": "Zr", "second": "Hf", "second_percent": 21, "third": "Ti", "third_percent": 15, "fourth": "La", "fourth_percent": 9, "nitrogen": 0}, "nominal_atomic_percent": {"Hf": 7.11, "La": 3.05, "O": 66.16, "Ti": 5.08, "Zr": 18.61}, "method": "One cell of this glass, which learned potentials quenched from the melt and DFT then relaxed. One cell's values scatter about the glass's. Springs kept the hot anions from pairing. So fast a quench leaves more disorder than a real glass has, and the composition may really crystallise or unmix. VASP then calculated the cells in r²SCAN+rVV10 at one k-point, without spin. A cell counts as relaxed if no force is over 0.15 eV/Å. A learned potential proposes how the ions follow a strain or a field, and directions in which it slides are pinned. That can leave one cell's modulus a fifth too high. The moduli are Voigt's averages, an upper bound. Neighbours are counted within 1.32 times the cation's usual distance to its three nearest anions, and their means are over the cations. The mean bond length averages each kind of bond's median. The formation energy is from the elements' crystals and molecules, whose runs had their own cutoff and k-meshes, with no correction. The electrons' responses are plain r²SCAN's. The spectrum is of independent electrons on a finer mesh, with the empty bands raised by HSE06's shift. Tauc's line is fitted where α is 30,000 to 200,000 per cm, and no gap is given where it ends well below the cells' lowest transitions. The index is at 633 nm, from ε∞ in a finite field, with that spectrum's dispersion.", "check_against_measurements": {"summary": "Against measurements on dense films and bulk glasses of oxides and oxynitrides, this method's mean error, and its root-mean-square error in a change, were: density 1% low and 5% (45 cases); Young's modulus 18% low and 21% (29 cases); index 1% high and 3% (34 cases); dielectric constant κ 3% low and 37% (76 cases); Tauc gap 13% low and 23% (31 cases, and 1 with no value). Over amorphous materials of all sorts, they were 1% high and 2% for 50 bond lengths, and 1% high and 13% for 53 coordination numbers. No formation energy or thermal conductivity was compared.", "properties": {"density": {"bar": "met", "least_change_taken_as_resolved": "12%"}, "Young's modulus": {"bar": "missed, with an error in a change of 21% (23% among films), against a bar of 11% and 64% for predicting no change", "least_change_taken_as_resolved": "26%"}, "refractive index": {"bar": "missed, with an error in a change of 4.1% among films, against a bar of 3.5% and 19% for predicting no change", "least_change_taken_as_resolved": "7%"}, "dielectric constant κ": {"bar": "missed, with an error in a change of 37% (45% among films), against a bar of 15% and 90% for predicting no change", "least_change_taken_as_resolved": "57%"}, "Tauc gap": {"bar": "missed, with an error in a change of 23%, against a bar of 9% and 39% for predicting no change", "least_change_taken_as_resolved": "26%"}, "mean bond length": {"bar": "missed, with an error in a change of 2.7% among films, against a bar of 2% and 22% for predicting no change", "least_change_taken_as_resolved": "4%"}, "mean coordination number": {"bar": "missed, with an error in a change of 13% (15% among films), against a bar of 10% and 69% for predicting no change", "least_change_taken_as_resolved": "17%"}}}, "known_limit": "In the comparison with measurements, five of nine films with much La or Zr had a calculated κ of 1.6 to 1.8 times the measured one, though two of LaLuO₃ had a third too little. So a rise in κ that comes from adding either may not be real.", "atoms_in_the_cell": {"Hf": 8, "La": 2, "O": 67, "Ti": 5, "Zr": 19}, "density_g_per_cm3": 6.248, "youngs_modulus_gpa": 144.163, "mean_coordination": 6.529, "mean_bond_length_angstrom": 2.132, "formation_energy_ev_per_atom": -3.638, "bulk_modulus_gpa": 122.833, "shear_modulus_gpa": 55.26, "failures": [], "structure_from_the_learned_potential": {"cubic_cell_side_angstrom": 10.845, "positions_angstrom": {"Hf": [[10.069, 6.203, 9.699], [4.863, 6.835, 6.864], [4.027, 9.11, 1.283], [7.789, 9.925, 6.768], [2.864, 6.969, 3.52], [1.812, 8.322, 8.407], [1.003, 9.916, 3.229], [10.555, 8.111, 5.729]], "La": [[5.137, 9.699, 8.849], [9.923, 2.794, 9.466]], "O": [[6.171, 8.462, 6.946], [0.289, 1.52, 7.582], [3.677, 2.159, 9.435], [0.511, 4.804, 10.605], [6.669, 6.094, 0.56], [5.762, 9.162, 2.503], [1.852, 10.361, 8.988], [1.682, 6.239, 1.872], [3.789, 4.971, 3.558], [8.571, 7.542, 5.849], [5.237, 2.813, 7.38], [6.28, 1.975, 4.591], [9.122, 3.466, 2.76], [3.637, 8.502, 7.339], [1.709, 0.171, 4.826], [8.256, 6.383, 8.658], [10.089, 9.227, 2.101], [0.841, 7.829, 3.757], [10.322, 9.797, 4.572], [9.909, 5.853, 2.824], [8.674, 4.145, 5.308], [3.938, 4.932, 6.682], [1.429, 8.967, 6.466], [1.348, 3.911, 5.509], [9.75, 9.692, 6.973], [3.469, 0.614, 6.929], [8.402, 1.241, 8.591], [7.714, 3.724, 8.183], [10.513, 5.913, 5.65], [4.673, 7.465, 4.832], [0.695, 7.492, 10.44], [6.601, 4.133, 2.733], [5.263, 5.88, 8.68], [8.873, 1.475, 0.42], [5.825, 3.379, 9.906], [10.172, 10.409, 10.314], [2.42, 6.301, 8.505], [8.243, 0.704, 3.057], [0.098, 7.23, 7.855], [3.235, 8.333, 10.077], [7.274, 9.532, 4.78], [3.649, 0.074, 0.334], [7.442, 6.977, 2.892], [1.235, 1.918, 10.448], [10.244, 4.77, 8.066], [2.082, 3.59, 8.045], [3.696, 2.93, 1.512], [9.087, 7.078, 0.563], [8.511, 0.873, 5.833], [8.711, 4.572, 10.715], [3.899, 7.163, 1.627], [7.614, 9.514, 8.849], [4.835, 10.774, 4.887], [6.595, 5.978, 6.036], [3.052, 9.107, 3.541], [6.308, 0.813, 9.936], [5.62, 8.716, 0.019], [10.356, 2.184, 4.632], [7.943, 9.935, 0.826], [3.255, 4.714, 10.564], [5.573, 1.351, 2.128], [3.923, 2.717, 4.912], [1.83, 9.221, 1.37], [2.299, 6.254, 5.347], [6.255, 0.564, 7.216], [0.39, 0.605, 1.929], [1.121, 3.685, 2.635]], "Ti": [[9.337, 0.221, 1.64], [5.0, 1.51, 6.06], [3.076, 4.386, 5.152], [6.712, 2.169, 8.469], [8.308, 10.766, 9.942]], "Zr": [[1.186, 10.698, 0.082], [6.758, 7.58, 4.68], [8.207, 5.11, 1.875], [6.947, 5.163, 9.662], [10.773, 7.392, 1.771], [4.975, 3.173, 3.127], [1.136, 5.324, 7.123], [8.595, 5.595, 6.688], [1.791, 3.569, 0.832], [8.311, 2.401, 4.362], [3.979, 4.144, 8.679], [4.835, 1.714, 0.227], [6.339, 10.831, 3.475], [10.647, 4.245, 4.034], [3.166, 9.779, 5.554], [2.596, 6.573, 0.034], [7.142, 8.053, 1.123], [2.147, 1.481, 8.267], [10.54, 0.573, 5.868]]}}, "structure_relaxed_by_dft": {"cubic_cell_side_angstrom": 10.808, "positions_angstrom": {"Hf": [[10.02, 6.191, 9.65], [4.84, 6.811, 6.859], [4.002, 9.09, 1.319], [7.771, 9.902, 6.769], [2.856, 6.918, 3.478], [1.78, 8.295, 8.376], [1.018, 9.896, 3.223], [10.519, 8.064, 5.679]], "La": [[5.09, 9.685, 8.832], [9.899, 2.78, 9.402]], "O": [[6.141, 8.448, 6.911], [0.281, 1.52, 7.556], [3.678, 2.108, 9.381], [0.51, 4.803, 10.562], [6.636, 6.083, 0.557], [5.749, 9.077, 2.555], [1.829, 10.318, 8.939], [1.688, 6.197, 1.832], [3.806, 4.962, 3.545], [8.525, 7.517, 5.795], [5.207, 2.817, 7.347], [6.258, 1.969, 4.581], [9.12, 3.462, 2.753], [3.622, 8.464, 7.338], [1.729, 0.148, 4.84], [8.203, 6.367, 8.619], [10.052, 9.219, 2.094], [0.85, 7.808, 3.717], [10.289, 9.766, 4.543], [9.907, 5.844, 2.791], [8.623, 4.134, 5.291], [3.862, 4.924, 6.656], [1.44, 8.873, 6.41], [1.328, 3.848, 5.545], [9.736, 9.646, 6.948], [3.481, 0.569, 6.917], [8.374, 1.209, 8.546], [7.673, 3.703, 8.142], [10.466, 5.886, 5.628], [4.582, 7.488, 4.85], [0.696, 7.477, 10.371], [6.594, 4.101, 2.708], [5.229, 5.853, 8.655], [8.851, 1.493, 0.413], [5.792, 3.363, 9.877], [10.138, 10.378, 10.3], [2.416, 6.279, 8.476], [8.236, 0.715, 3.048], [0.075, 7.2, 7.824], [3.229, 8.324, 10.037], [7.268, 9.523, 4.78], [3.595, 0.073, 0.346], [7.427, 6.936, 2.897], [1.235, 1.922, 10.417], [10.191, 4.753, 8.033], [2.051, 3.571, 8.061], [3.684, 2.926, 1.513], [9.059, 7.079, 0.551], [8.489, 0.877, 5.822], [8.687, 4.57, 10.664], [3.902, 7.139, 1.607], [7.572, 9.473, 8.834], [4.827, 10.734, 4.853], [6.528, 5.971, 5.995], [3.058, 9.087, 3.488], [6.301, 0.821, 9.91], [5.596, 8.742, 0.058], [10.339, 2.177, 4.614], [7.902, 9.932, 0.852], [3.248, 4.68, 10.531], [5.541, 1.323, 2.12], [3.889, 2.691, 4.899], [1.796, 9.147, 1.36], [2.226, 6.184, 5.266], [6.243, 0.577, 7.188], [0.43, 0.617, 1.931], [1.189, 3.703, 2.695]], "Ti": [[9.323, 0.243, 1.63], [4.98, 1.503, 6.023], [3.031, 4.356, 5.12], [6.683, 2.149, 8.431], [8.277, 10.724, 9.922]], "Zr": [[1.213, 10.666, 0.088], [6.696, 7.595, 4.65], [8.198, 5.094, 1.87], [6.916, 5.134, 9.634], [10.76, 7.396, 1.738], [4.962, 3.163, 3.125], [1.135, 5.288, 7.105], [8.543, 5.582, 6.654], [1.783, 3.581, 0.854], [8.298, 2.386, 4.352], [3.956, 4.121, 8.649], [4.816, 1.717, 0.231], [6.347, 10.786, 3.451], [10.621, 4.249, 4.035], [3.204, 9.698, 5.534], [2.604, 6.555, 0.005], [7.119, 8.02, 1.13], [2.145, 1.464, 8.224], [10.517, 0.567, 5.849]]}}, "run_times": ["melt and quench on the learned potential PET-MAD-S 1.6 (with VASP's single points, to correct its pressure), 6 runs (101 to 103 atoms): 5,973 to 6,719 s each on 4 vCPUs (AMD EPYC).", "r²SCAN+rVV10 relaxation in VASP, 6 runs (101 to 103 atoms): 353 to 1,108 s each on 16 vCPUs (AMD EPYC, Intel Xeon).", "r²SCAN response to a field in VASP, 4 runs (101 to 103 atoms): 1,808 to 3,565 s each on 16 vCPUs (AMD EPYC, Intel Xeon).", "r²SCAN+rVV10 force constants in VASP, 4 runs (101 to 103 atoms): 662 to 1,409 s each on 16 vCPUs (AMD EPYC, Intel Xeon).", "r²SCAN+rVV10 elastic constants in VASP, 6 runs (101 to 103 atoms): 992 to 3,644 s each on 16 vCPUs (AMD EPYC, Intel Xeon).", "HSE06 levels in VASP, 4 runs (101 to 103 atoms): 244 to 479 s each on 16 vCPUs (AMD EPYC, Intel Xeon).", "r²SCAN optical spectrum in VASP, 4 runs (101 to 103 atoms): 771 to 1,620 s each on 16 vCPUs (AMD EPYC, Intel Xeon)."]}